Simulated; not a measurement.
{"formula": "YCr3(BO3)4", "space_group": "R32", "property": "magnetic ground state among collinear orders", "method": {"name": "r²SCAN+U (U = 1 eV on Cr)", "program": "dft", "known_error": "On oxides and halides with a U in our tests, it told rightly whether a magnet has a net moment or is an antiferromagnet in 158 of 184, missed measured ordered moments by 0.3 μB on average, and gave an order to 10 of 11 that really have none. Its competing phases and elements may have used one too. Put on one zero, their energies agreed within 0.13 meV per atom in nine of ten, but about one magnetic run in fifty ended in another state."}, "notes": ["The moments are spins alone, and a site's is that within a sphere whose radius is about 0.4 of its atom's shortest bond.", "In our tests on oxides, the gap in r²SCAN with a U missed measured ones by 0.5 eV on average, and was about as often too wide as too narrow."], "caution": "Some of these results are doubtful; see the notes after them.", "values": {"magnetic_order": "ferromagnetic", "kind_of_order_is_decided_in_this_method": true, "net_moment_μB_per_formula_unit": 9.0, "magnetisation_T": 0.54, "site_moments_μB": {"Cr": 2.44}, "list_of_orders": [{"order": "parallel spins", "energy_meV_per_magnetic_atom": 0}, {"order": "spins opposed in half of the Cr–Cr pairs at 3.10 Å, half at 4.41 Å and none at 4.82 Å", "energy_meV_per_magnetic_atom": 2.1}, {"order": "spins opposed in 2/3 of the Cr–Cr pairs at 3.10 Å, 2/3 at 4.41 Å and 2/3 at 4.82 Å", "energy_meV_per_magnetic_atom": 2.1}, {"order": "spins opposed in 1/3 of the Cr–Cr pairs at 3.10 Å, 1/3 at 4.41 Å and 1/3 at 4.82 Å", "energy_meV_per_magnetic_atom": 2.2}, {"order": "spins opposed in all of the Cr–Cr pairs at 3.10 Å, 1/3 at 4.41 Å and 2/3 at 4.82 Å", "energy_meV_per_magnetic_atom": 3.6}]}, "structure": {"cell": {"a": 9.474, "c": 7.484}, "sites": [["Y", "3a", 0, 0, 0], ["Cr", "9d", 0.5547, 0, 0], ["B", "3b", 0, 0, 0.5], ["B", "9e", 0.4441, 0, 0.5], ["O", "9e", 0.5897, 0, 0.5], ["O", "9e", 0.8549, 0, 0.5], ["O", "18f", 0.0283, 0.2134, 0.1814]], "relaxed_in": "r²SCAN+U (U = 1 eV on Cr)", "starting_structure": "a guess, made by putting other elements into a known structure and scaling its cell"}, "ground_state": {"method": "r²SCAN+U", "program": "dft", "energy_above_hull_meV_per_atom": 14}, "notes_on_the_results": {"notes": ["By their coarse meshes of k-points, the list's energies can be several meV off.", "This is the lowest state found from 12 collinear starts. The list's distances and energies, per Cr, are from rougher runs with fewer k-points, on the structure relaxed from parallel spins. With the full k-points, and relaxed only where that promised a gain, the best other state (spins opposed in 2/3 of the pairs at 3.10 Å, 2/3 at 4.41 Å and 2/3 at 4.82 Å) lies 2.1 meV per Cr higher. The list leaves out further states, from +2.7 up."]}}